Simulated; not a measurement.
{"formula": "CeMgGa", "space_group": "P-62m", "property": "a calculation that gave no result", "of": {"calculation": "a slab", "settings": {"faces": 3, "most_electrons": 2100, "hybrid_electrons": 1200, "states": true, "thickness": 12, "hybrid": false}, "face": "(1 1 -2 1)", "cut": "1 of 2"}, "method": {"name": "a slab, for the crystal as relaxed in r²SCAN", "program": "dft"}, "notes": ["The remaining notes are on the crystal's structure and ground state.", "r²SCAN leaves the 4f electron of trivalent Ce at the Fermi level, which can make an insulator a metal. A partly filled 4f shell has several states in r²SCAN, and a calculation can end in one that is up to 0.1 eV per atom above the lowest.", "r²SCAN can give a metal moments that are too large, or that the real one lacks, and can choose the wrong order."], "caution": "The crystal's structure or ground state is in some doubt; see the notes after the results.", "structure": {"cell": {"a": 7.489, "c": 4.587}, "sites": [["Ce", "3f", 0.4235, 0, 0], ["Mg", "3g", 0.7583, 0, 0.5], ["Ga", "1a", 0, 0, 0], ["Ga", "2d", "1/3", "2/3", 0.5]], "relaxed_in": "r²SCAN", "starting_structure": "a measured one from the Crystallography Open Database"}, "ground_state": {"method": "r²SCAN", "program": "dft", "energy_above_hull_meV_per_atom": 0, "magnetic_order": "antiferromagnetic", "kind_of_order_is_decided_in_this_method": false}, "notes_on_the_results": {"notes": ["The slab of (1 1 -2 1) gave no values. A run needed more time or memory than it was given.", "The remaining notes are on the crystal's structure and ground state.", "The magnetic order is undecided, since the states that were compared may fill their orbitals differently."]}, "run_times": {"this_calculation": ["The learned potential PET-OMat, first guess at the structure, which DFT may not use (18 atoms): 9 s on 4 vCPUs (AMD EPYC).", "The learned potential PET-OMat, screening and relaxations of candidate slabs, 4 runs: from 29 s (at most 96 atoms, 1 face) to 3.4 min (at most 96 atoms, 9 faces) on 16 vCPUs (AMD EPYC), summing to 8.2 min.", "r²SCAN relaxation in a fixed cell, with its SCF unconverged, 4 runs (72 atoms, 12 k-points, spin-polarised, cell with vacuum): 70 min to 2.7 h each on 32 vCPUs, summing to 7.2 h.", "r²SCAN relaxation in a fixed cell, with its SCF unconverged, 2 runs (36 atoms, spin-polarised, cell with vacuum): 12 min (20 k-points) and 12 min (25 k-points) on 16 vCPUs (AMD EPYC).", "r²SCAN relaxation in a fixed cell, out of memory, 2 runs (72 atoms, 12 k-points, spin-polarised, cell with vacuum): 2 to 3 s each on 32 vCPUs.", "r²SCAN relaxation in a fixed cell, 2 runs (36 atoms, spin-polarised, cell with vacuum, 4 steps): 44 min (25 k-points) and 76 min (20 k-points) on 32 vCPUs (AMD EPYC).", "r²SCAN single point, with its SCF unconverged, 3 runs (spin-polarised): from 16 min (18 atoms, 480 k-points) to 93 min (36 atoms, 48 k-points, cell with vacuum) on 16 vCPUs (AMD EPYC), summing to 2.2 h.", "r²SCAN single point, 3 runs (spin-polarised): from 36 min (18 atoms, 480 k-points) to 2.0 h (36 atoms, 48 k-points, cell with vacuum) on 32 vCPUs, summing to 3.8 h.", "r²SCAN single point (18 atoms, 8×8×8 k-mesh, spin-polarised): 5.1 min on 16 vCPUs (AMD EPYC).", "Together these used 463 vCPU-hours."]}}